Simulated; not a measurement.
{"formula": "Au8ZnGa2", "space_group": "P-1", "property": "Bader charges", "method": {"name": "r²SCAN, with Bader's analysis of the density", "program": "our DFT code", "known_error": "In our tests on over 100 crystals, our DFT code's and VASP's mean charges of an element differed by 0.01 e in the median, and by about 0.3 e at most, in perchlorates, where our DFT code's match a calculation with all the electrons."}, "notes": ["Sites are numbered by element in the order of the structure's list, and are given only where an element's atoms differ by 0.05 e or more.", "A Bader charge is not an oxidation state: in a salt it's usually smaller, and in an alloy it also counts how the atoms share the space.", "Our own script averages the atoms' charges, and gives any maximum of the density on a bond between two like atoms of a non-metal or metalloid to those atoms.", "Electrons between the atoms, as in an electride, count as an atom's unless the density has a maximum there.", "The values leave out spin–orbit coupling."], "structure": {"cell": {"a": 4.762, "b": 6.195, "c": 7.389, "alpha": 109.41, "beta": 106.88, "gamma": 96.66}, "sites": [["Au", "2i", 0.1768, 0.9632, 0.375], ["Au", "2i", 0.2139, 0.4383, 0.3342], ["Au", "2i", 0.2867, 0.6522, 0.0417], ["Au", "2i", 0.3774, 0.8682, 0.7675], ["Zn", "1a", 0, 0, 0], ["Ga", "2i", 0.2651, 0.3741, 0.6793]], "relaxed_in": "r²SCAN", "starting_structure": "a calculated one from the Alexandria database"}, "values": {"mean_charges_e": {"Au": -0.28, "Zn": 0.7, "Ga": 0.78}, "charges_of_unlike_sites_e": {"Au1": -0.29, "Au2": -0.35, "Au3": -0.32, "Au4": -0.17}, "mean_basin_volumes_Å3": {"Au": 19.4, "Zn": 11.9, "Ga": 11.9}}, "ground_state": {"method": "r²SCAN", "program": "our DFT code", "energy_above_hull_meV_per_atom": 12, "magnetic_order": "none"}, "run_times": {"this_property": ["Our DFT code, r²SCAN single point with Bader charges (11 atoms, 539 k-points): 33 s on 16 vCPUs (AMD EPYC)."]}}